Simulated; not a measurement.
{"formula": "CaAl2Te4", "space_group": "P4/nbm", "property": "point defect", "of": {"defect": "Al on Te's site"}, "method": {"name": "r²SCAN+rVV10 supercell at one k-point, searched from several starting structures in PBEsol, corrected for its size, and set against HSE06's band edges", "program": "VASP 6.6.1, with our DFT code for the band edges and the permittivity, and pydefect 0.10.1 for the correction"}, "notes": ["Charges from +3 to −3 were calculated, in a supercell of 56 atoms whose images lie 13.2 Å apart. There, at one mean-value k-point, away from Γ, VASP relaxed 23 defect structures with PBEsol, and then, with r²SCAN+rVV10, the best at each charge that the defect held. A relaxation stops, often at its first step in the second functional, once it is predicted to gain under 4 meV more in the first or 8 meV in the second, and that gain is counted. One that runs out of steps may have up to 50 meV left. The size correction (after Kumagai and Oba) uses a static permittivity of 12.2 to 12.9 by axis.", "The remaining notes are on the crystal's structure and ground state.", "The gap in r²SCAN+rVV10 is typically 20 to 30% too narrow, by our tests.", "With spin–orbit coupling a gap in r²SCAN+rVV10 is usually too narrow, so it needn't be nearer the real one than the gap without."], "caution": "Some of these results are doubtful; see the notes after them.", "values": {"host_band_gap_eV": 1.98, "stable_charges": null, "transition_levels": [{"charges": "+3/+1", "above_valence_band_eV": 0.31, "below_conduction_band_eV": 1.66}, {"charges": "+1/0", "above_valence_band_eV": null, "below_conduction_band_eV": null}, {"charges": "0/-1", "above_valence_band_eV": null, "below_conduction_band_eV": null}, {"charges": "-1/-2", "above_valence_band_eV": 1.78, "below_conduction_band_eV": 0.2}], "formation_energy_with_fermi_level_at_valence_band_top_eV": {"+3": 1.23, "+2": 1.55, "+1": 1.85, "0": null, "-1": 4.73, "-2": 6.51, "-3": 9.04}, "formation_energy_with_fermi_level_in_mid_gap_eV": null, "growth_for_these_energies": {"favours_the_defect": "most", "chemical_potentials_from_elements_at_0_K_eV": {"Al": -0.2, "Te": -0.74}, "in_equilibrium_with": ["the phases into which the crystal would decompose, in its place", "solid Al₂Te₃ from the Materials Project", "solid Al₇Te₁₀ from the Materials Project"]}, "opposite_growth": {"chemical_potentials_from_elements_at_0_K_eV": {"Al": -1.27, "Te": -0.03}, "in_equilibrium_with": ["the phases into which the crystal would decompose, in its place", "solid Al₂Te₃ from the Materials Project", "solid Al₂Te₅ from the Materials Project"], "adds_to_formation_energy_eV": 1.79}, "unpaired_electrons": {"+3": 0, "+1": 0, "0": 1, "-1": 0, "-2": 1}}, "structure": {"origin_choice": 2, "cell": {"a": 8.08, "c": 6.703}, "sites": [["Ca", "2a", 0.25, 0.25, 0], ["Al", "2c", 0.75, 0.25, 0], ["Al", "2d", 0.75, 0.25, 0.5], ["Te", "8m", 0.0725, 0.9275, 0.2474]], "relaxed_in": "r²SCAN+rVV10", "starting_structure": "a calculated one, made by putting other elements into a structure from the Materials Project or the Crystallography Open Database and relaxing it with the learned potential PET-OMat"}, "ground_state": {"method": "r²SCAN+rVV10", "program": "our DFT code", "energy_above_hull_meV_per_atom": 7, "magnetic_order": "none"}, "notes_on_the_results": {"notes": ["Aligned by the mean electrostatic potential, HSE06's valence-band top lies 0.25 eV below r²SCAN+rVV10's, and its conduction-band bottom 0.05 eV above r²SCAN+rVV10's, whose gap is 1.69 eV with the supercell's settings. These values leave out spin–orbit coupling, which narrows the ground state's gap by 0.12 eV. Unless it is said below, a deep level stays put while those edges move, so its depth changes by that edge's shift.", "The level (+3/+1) takes more than one electron at once, but there the charge +2 lies 0.01 eV higher, so near that a negative U isn't shown. The charges' crossing (+1/−1) lies 1.44 eV above the valence-band top.", "At a charge of −2, with one unpaired electron and 36% of the atoms' spin on one Al, it has 3 Al at 2.51 Å and 2 Ca at 3.44 Å, where Te had 2 Al at 2.63 Å and 2 Ca at 3.41 Å, and one Al atom has moved 1.5 Å towards the defect's site. At a charge of −1, it has 3 Al at 2.52 to 2.56 Å, where Te had 2 Al at 2.63 Å and 2 Ca at 3.41 Å (of which 2 Ca are now 3.76 to 3.85 Å away), and lies 0.3 Å off the site, and one Al atom has moved 1.5 Å towards the defect's site. At a charge of +1, it has 2 Al at 2.63 to 2.70 Å and 2 Te at 2.92 Å, where Te had 2 Al at 2.63 Å and 2 Ca at 3.41 Å (of which 2 Ca are now 3.83 Å away), and lies 0.4 Å off the site, and 2 Te atoms have moved 1.1 Å towards the defect's site. At a charge of +3, it has 3 Al at 2.76 to 3.46 Å, 3 Te at 2.83 to 2.90 Å and 2 Ca at 3.62 Å, where Te had 2 Al at 2.63 Å and 2 Ca at 3.41 Å (of which 1 Al is now 4.89 Å away), and lies 1.1 Å off the site, and one Al atom has moved 1.2 Å away from the defect's site. At a charge of 0 the defect has the localised electron. 28% of its orbital is on one Al, with 18% in all on two Te and 8% on one Ca nearby. The Al's 2 bonds to Te, of 2.92 Å, change by between −0.05 and +1.09 Å. The angle between those two bonds closes from 81° to 68°.", "These energies put the crystal 7 meV per atom above its competing phases of other formulas, which is within the functional's error, so it is taken as level with them, which narrows the chemical potentials' range or fixes them.", "The following capture's numbers are only for information, and aren't settled, since the energy of one of its two charges isn't. At a charge of 0 the defect can capture a hole from the valence-band top, which frees 1.13 eV. The atoms then move, by 13.9 amu^½ Å in mass-weighted distance, and give 0.49 eV to phonons, so the emission peaks at 0.63 eV. Of that relaxation, 0.09 eV is the correction for the cell's size, mostly for the ions' polarisation beyond it. The motion and its forces are only those within the cell. By the forces that set off that motion, the phonons' mean energy is 20 meV, and so the Huang–Rhys factor is 24. That makes the band 0.24 eV wide at half its height in the cold, and 0.38 eV at 300 K. The two states' parabolas cross 0.20 eV up, which is the classical barrier to capture without light. Any error in HSE06's gap passes into these energies.", "That near the conduction-band bottom, and at so high a charge, (−1/−2) may not lie in the gap at all, given the error of the correction for the cell's size.", "At a charge of 0 the electron is loosely trapped. In our tests such ones came out up to 1.1 eV deeper than in HSE06, so that charge's energy and levels aren't settled. That charge may be the lowest in mid-gap, so the energy there isn't settled.", "These numbers aren't settled, and are only for information. The charges that came out stable are +3, +1, 0, −1 and −2. With the Fermi level at the valence-band top, the formation energy came out at 2.98 eV at a charge of 0. A localised carrier's energy is from an orbital of the distorted cell without it, and moves with its band edge from r²SCAN to HSE06. Counted from the valence-band top, the runs put the level (+1/0) at 1.12 eV and the level (0/−1) at 1.75 eV. In mid-gap the formation energy came out at 2.84 eV.", "No charge more positive than +3 was calculated, though it may reach one, so a level may be missing, and the formation energy too high. Only the nearest neighbours are listed, so longer bonds may be left out."], "on_the_method": {"known_error": "This sort of defect wasn't checked systematically, but donors' levels deeper than 0.1 eV were 0.4 eV from measured ones on average, and anion vacancies' 0.6 eV; formation energies were 0.5 eV off for Schottky and Frenkel pairs, nearly all in halides, and a like calculation of neutral oxygen vacancies was 0.8 eV off."}}, "run_times": {"this_property": ["Our DFT code, r²SCAN single point, 2 runs (14 atoms): 10 s (24 k-points) and 15 s (96 k-points) on 4 vCPUs (AMD EPYC).", "Our DFT code, r²SCAN single point with band energies (14 atoms, 24 k-points, bands at 53 k-points): 12 s on 16 vCPUs (AMD EPYC).", "Our DFT code, r²SCAN single point with band energies (14 atoms, 24 k-points, bands at 28 k-points): 20 s on 4 vCPUs (AMD EPYC).", "Our DFT code, HSE06 single point with band energies (14 atoms, 36 k-points, bands at 1 k-point): 53 s on 16 vCPUs (AMD EPYC).", "Our DFT code, r²SCAN single point with band energies (14 atoms, 54 k-points, bands at 4 k-points): 14 s on 4 vCPUs (Intel Xeon).", "Our DFT code, r²SCAN DFPT Γ-point phonons, permittivity and Born charges with their ground state (14 atoms, 36 k-points, further k-points of its own for the field's response): 1.8 min on 16 vCPUs (Intel Xeon).", "pydefect, finite-size charge corrections, 30 runs: 2 to 4 s each on 4 vCPUs, summing to 72 s.", "Its runs, timed or not, include those on the perfect crystal, and any on an element, but not those behind its hull of competing phases."]}}